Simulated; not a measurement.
{"formula": "Th2Au", "space_group": "I4/mcm", "property": "surface energy and work function", "of": {"face": "(1 1 0)", "terminations": ["half a plane of Th, with 2 Au at 0.98 Å beneath it as cut", "half a plane of Th, with 2 Th at 1.66 Å beneath it as cut"]}, "method": {"name": "r²SCAN on a slab", "program": "dft", "known_error": "In our r²SCAN tests, work functions were 0.2 eV too low on average and up to 0.7 (37 faces of 16 crystals), and five elements' mean surface energies within 21% of measurement; compounds' are untested."}, "notes": ["The surface stress is rough: in our test on one face of a metal, it went from 0.8 to 1.9 N/m with the mesh and the thickness.", "The cut leaves half of one plane on each side, and a face that ends in a whole plane can have very different values.", "The cut breaks 23.6 Th–Th (3.32 to 3.98 Å) and 18.9 Th–Au (3.19 Å) bonds per nm², for the two new faces together.", "The slab's two sides differ, so its energy and stress are their means, and any pair of numbers is in the order of the terminations.", "The slab is bare and stoichiometric. A learned potential (PET-OMat) chose its cut and starting positions, from which r²SCAN relaxed it, with its middle held. A reconstruction may have been missed, and no other thickness was tried.", "The values leave out spin–orbit coupling."], "structure": {"cell": {"a": 7.461, "c": 6.03}, "sites": [["Th", "8h", 0.1573, 0.6573, 0], ["Au", "4a", 0, 0, 0.25]], "relaxed_in": "r²SCAN", "starting_structure": "a measured one from the Crystallography Open Database", "slab": {"atoms": 36, "thickness_A": 15.8, "surface_cell": {"a": 6.08, "b": 10.47, "gamma": 89.5}}}, "values": {"mean_surface_energy_J_per_m2": 1.36, "work_function_eV": [3.5, 3.08], "mean_tensile_surface_stress_averaged_over_directions_N_per_m": 1.5, "outer_atoms_move_out_from_slab_middle_A": [{"Th": -0.29}, {"Th": -0.39}]}, "ground_state": {"method": "r²SCAN", "program": "dft", "energy_above_hull_meV_per_atom": 0, "magnetic_order": "none"}, "notes_on_the_results": {"notes": ["Another cut of this face gives 1.35 J/m², as the mean of its two sides.", "Another cut of this face gives 1.36 J/m²."]}, "run_times": {"this_property": ["The learned potential PET-OMat, first guess at the structure, which DFT may not use (6 atoms): 10 s on 4 vCPUs (AMD EPYC).", "The learned potential PET-OMat, screening and relaxations of candidate slabs, 3 runs (at most 112 atoms): from 27 s (1 face) to 2.9 min (13 faces) on 16 vCPUs, summing to 3.8 min.", "r²SCAN relaxation in a fixed cell, 5 runs (cell with vacuum): from 32 s (18 atoms, 36 k-points, 6 steps) to 3.8 min (36 atoms, 24 k-points, 6 steps) on 16 vCPUs (AMD EPYC), summing to 8.8 min.", "r²SCAN single point, 6 runs: from 32 s (18 atoms, 81 k-points, cell with vacuum) to 3.4 min (36 atoms, 54 k-points, cell with vacuum) on 16 vCPUs, summing to 9.5 min.", "r²SCAN single point, 3 runs (6 atoms): from 47 s (1,053 k-points) to 1.7 min (1,242 k-points) on 4 vCPUs (AMD EPYC), summing to 3.4 min.", "Together these used 6.1 vCPU-hours.", "These runs were for 5 cuts of its faces together."]}}